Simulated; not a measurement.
{"formula": "NaCu2(SeO4)2(OH)2", "space_group": "C2/m", "property": "effective masses", "method": {"name": "r²SCAN without spin–orbit coupling or phonons, as the bare bands' conductivity masses, averaged over each edge's carriers at 300 K", "program": "The DFT code and BoltzTraP2 26.3.1", "known_error": "We have no test on magnets or on bands as narrow as its electrons' and holes', whose masses depend strongly on the functional, and whose real carriers often hop as small polarons."}, "notes": ["A carrier's mass is the harmonic mean over directions.", "The distance to the next band is the least at one k-point, among the states within 0.1 eV of the edge.", "The masses are averaged over magnetic domains.", "A density-of-states mass is that of one band with both spins which would hold as many carriers.", "The moments are held in their order, which a real crystal may have lost at 300 K. Another order, even of nearly the same energy, can halve or double a heavy mass.", "Values are capped at 50 mₑ. A heavier mass is only rough, and the interpolation's noise can make it far too light.", "Coordinates of k are in the reciprocal axes of the conventional cell.", "The remaining notes are on the crystal's structure and ground state.", "r²SCAN can choose the wrong magnetic order, or give one to a crystal that really has none."], "caution": "Some of these results are doubtful; see the notes after them.", "structure": {"cell": {"a": 9.378, "b": 6.237, "c": 7.801, "beta": 121.89}, "sites": [["Na", "2a", 0, 0, 0], ["Cu", "4f", 0.25, 0.25, 0.5], ["H", "4i", 0.2112, 0, 0.698], ["Se", "4i", 0.4151, 0, 0.1946], ["O", "4i", 0.1718, 0, 0.5538], ["O", "4i", 0.2759, 0, 0.9558], ["O", "4i", 0.3194, 0, 0.3201], ["O", "8j", 0.0364, 0.2813, 0.2493]], "relaxed_in": "r²SCAN", "starting_structure": "a calculated one from the Materials Project"}, "values": {"electron_mass_mₑ": 4.5, "electron_masses_by_direction_mₑ": {"along b": 1.6, "at 5° from [101]": 33, "at 8° from [10−1]": "over 50"}, "electron_density_of_states_mass_mₑ": 6.8, "effective_density_of_conduction_states_at_300_K_per_cm3": 4.4e+20, "conduction_bottom_at": "zone-boundary point k = (0.5, 0.5, −0.5)", "distance_to_the_next_conduction_band_of_its_spin_eV": 1.05, "distance_to_the_conduction_bottom_of_the_other_spin_eV": 0.1, "hole_mass_mₑ": 3.3, "hole_masses_by_direction_mₑ": {"at 8° from the normal to the bc plane": 2.5, "along b": 2.7, "at 8° from c": 7.4}, "hole_density_of_states_mass_mₑ": 2.1, "effective_density_of_valence_states_at_300_K_per_cm3": 7.7e+19, "valence_top_at": "zone-boundary point k = (1, 0, −0.5)", "distance_to_the_next_valence_band_of_its_spin_eV": 0.61, "distance_to_the_valence_top_of_the_other_spin_eV": 0.19}, "ground_state": {"method": "r²SCAN", "program": "dft", "energy_above_hull_meV_per_atom": 26, "magnetic_order": "ferromagnetic", "kind_of_order_is_decided_in_this_method": false}, "notes_on_the_results": {"notes": ["Electrons, whose edge lies at the zone-boundary point k = (0.5, 0.5, −0.5): 1.58 mₑ along b, 32.8 at 5° from [101] and 120 at 8° from [10−1], with a harmonic mean of 4.47. Their density-of-states mass, that of one band with both spins which would hold as many carriers as all their valleys do, is 6.76 mₑ. At the edge's own wavevector, the next band of its spin lies 3.96 eV higher. Among the states within 0.1 eV of the edge, that vertical distance falls to about 1.05 eV. The other spin's edge lies about 0.10 eV higher.", "The gap of these bands, 0.47 eV, is well under HSE06's, 2.03, but HSE06 can overstate the gaps of such compounds, so either may be the nearer.", "The real crystal may be a metal, without these band edges.", "The remaining notes are on the crystal's structure and ground state.", "The magnetic order is undecided, since an order that lay near or below parallel spins in rougher runs has no final run on this structure.", "A distortion to a lower symmetry strains the crystal by up to 1.2% and shifts atoms by up to 0.06 Å, which is averaged out in the structure that is given.", "Without a U, the gap in r²SCAN of a compound with moments on an open d shell can be several times too narrow."]}, "run_times": {"this_property": ["r²SCAN single point with band energies (17 atoms, 210 k-points, bands at 162 k-points, spin-polarised): 2.1 min on 4 vCPUs (Intel Xeon).", "r²SCAN single point with band energies, 3 runs (17 atoms, 210 k-points, spin-polarised): from 50 s (bands at 302 k-points) to 86 s (bands at 320 k-points) on 16 vCPUs (Intel Xeon), summing to 3.1 min.", "BoltzTraP2, band interpolation and Boltzmann transport (17 atoms, 4 bands, 424 irreducible k-points): 5 s on 4 vCPUs (AMD EPYC).", "Together these used 59 vCPU-minutes."]}}